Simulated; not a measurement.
{"formula": "CaAu2AlSi", "space_group": "I-4m2", "property": "Mössbauer parameters", "of": {"nucleus": "197Au"}, "method": {"name": "r²SCAN", "program": "dft", "known_error": "Those of linear gold(I) were 11 to 38% too small, and those of square-planar gold(III) up to 1.9 mm/s off, most of all where the measured one is near zero."}, "notes": ["Spin–orbit coupling is left out, which can move the gradients at and beside Au. In our tests it moved some heavy elements' by next to nothing, and Bi's in Bi₂Se₃ by over half.", "The line was fitted to shifts from −1.47 to +2.45 mm/s, so one outside that range may be further off."], "structure": {"cell": {"a": 4.175, "c": 11.274}, "sites": [["Ca", "2a", 0, 0, 0], ["Au", "4e", 0, 0, 0.377], ["Al", "2c", 0, 0.5, 0.25], ["Si", "2d", 0, 0.5, 0.75]], "relaxed_in": "r²SCAN", "starting_structure": "a calculated one from the Open Quantum Materials Database"}, "values": {"sites": {"Au": {"isomer_shift_mm_per_s": null, "quadrupole_splitting_mm_per_s": 1.14, "Vzz_1e21_V_per_m2": 10.7, "asymmetry": 0.18, "Vzz_axis": "at right angles to c"}}}, "ground_state": {"method": "r²SCAN", "program": "dft", "energy_above_hull_meV_per_atom": 69, "magnetic_order": "none"}, "notes_on_the_results": {"notes": ["The parameters are for atoms at rest. Velocities are for the γ ray of 77.3 keV. The splitting has the sign of eQVzz, for the ground level's tabulated quadrupole moment Q of +547 mb (Stone, IAEA, INDC(NDS)-0833, 2021).", "At Au the isomer shift comes out as +4.96 mm/s.", "By Löwdin's projections in the DFT code, Au's d orbitals hold 9.56 electrons, and dxy + dx²−y² − (dxz + dyz)/2 − dz² is +0.02, with z along the axis of Vzz. These counts move charge from anions to cations, so they compare only between sites with like neighbours, and to about 0.03 electron. A positive imbalance makes Vzz more positive, but uneven p orbitals, which aren't counted, often outweigh it.", "The isomer shift is against a source in Pt, from the density at the nucleus by a straight line that is fitted to the measured shifts of 12 sites. It misses those by nearly a fifth of their range, so the shift isn't given as a value."]}, "run_times": {"this_property": ["r²SCAN single point with electric field gradients (5 atoms, 4,000 k-points): 90 s on 4 vCPUs (Intel Xeon).", "r²SCAN single point with electric field gradients on a coarser k-mesh as a check (5 atoms, 1,944 k-points): 25 s on 4 vCPUs (Intel Xeon).", "r²SCAN single point (5 atoms, 864 k-points): 14 s on 4 vCPUs (Intel Xeon).", "Together these used 8.6 vCPU-minutes."]}}